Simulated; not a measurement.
{"formula": "NdNiB5O10", "space_group": "P2_1/c", "property": "orbital make-up of the electronic states", "method": {"name": "r²SCAN+U (U = 2.4 eV on Ni), with Löwdin's projections of the states", "program": "our DFT code", "known_error": "In our tests on eleven compounds of Cr to Ni, VASP's U, which acts on other orbitals than our DFT code's, gave the d states 1 to 9 points more of the valence edge, in one made the lowest empty state another band's, and moved the d states' centre up by up to 0.4 eV and the anion's p down by up to 0.6 in the five where those were compared, while another choice of orbitals often changes a share by 10 to 60% of itself."}, "notes": ["Our DFT code projects the states on free atoms' orbitals, made orthogonal by Löwdin's method, and our own script averages over energy, so counts and shares are approximate.", "A shell's centre is the mean energy of the middle 80% of its filled states, over all its element's atoms, and its marks are the means around their 10% and 90% points. Its count includes its share of the bonds, so a formally empty shell has one too.", "What a shell has below the lowest energy that is counted, as in the 2s bands of N, O and F, is left out, so its count can be short.", "Energies are from the valence-band top, and states are counted down to −12 eV. A shell may have gaps between its marks, so its centre is a mean and needn't be a level. Weight in a distant band can pull a mark far out, and the centre too.", "The U lowers the filled states of the shell that it acts on and raises the empty ones, so these figures depend on its size.", "The shares of the highest filled and the lowest empty state are means over any states that are degenerate with them. Those within 0.3 eV can differ, since a flatter band nearby can outweigh that state.", "The rest of the states lies in shells that aren't named, such as most elements' outer s, or in no orbital, as between the atoms. Most metals' empty p shells aren't projected on, so their neighbours' counts and shares take in part of that weight.", "The d shell of Nd is wide enough to take in part of the neighbours' states, so its weight in the filled states can be too high.", "The remaining notes are on the crystal's structure and ground state.", "Nd is calculated as trivalent, with its 4f electrons held in the core, so their moment and levels are left out. Its PAW file is pslibrary's, regenerated with an added f projector that was set by agreement with VASP.", "In our tests on oxides of divalent Mn or Ni, the gap in r²SCAN with a U was mostly too narrow, by up to 1.8 eV.", "r²SCAN+U can choose the wrong magnetic order, or give one to a crystal that really has none."], "caution": "The crystal's structure or ground state is in some doubt; see the notes after the results.", "structure": {"cell": {"a": 8.628, "b": 7.585, "c": 12.453, "beta": 130.37}, "sites": [["Nd", "4e", 0.0552, 0.181, 0.2352], ["Ni", "4e", 0.4748, 0.5882, 0.8723], ["B", "4e", 0.0907, 0.6752, 0.6078], ["B", "4e", 0.157, 0.5982, 1.0001], ["B", "4e", 0.2753, 0.0344, 0.0548], ["B", "4e", 0.348, 0.5785, 0.2603], ["B", "4e", 0.4819, 0.1871, 0.913], ["O", "4e", 0.0291, 0.7241, 0.987], ["O", "4e", 0.0912, 0.1074, 0.9183], ["O", "4e", 0.1195, 0.5493, 0.8822], ["O", "4e", 0.2014, 0.7108, 0.2335], ["O", "4e", 0.2333, 0.5264, 0.6481], ["O", "4e", 0.3183, 0.5364, 0.1306], ["O", "4e", 0.3202, 0.0879, 0.8055], ["O", "4e", 0.3252, 0.624, 0.5098], ["O", "4e", 0.4286, 0.1515, 0.4308], ["O", "4e", 0.4494, 0.1534, 0.1339]], "relaxed_in": "r²SCAN+U (U = 2.4 eV on Ni)", "starting_structure": "a measured one from the Crystallography Open Database"}, "values": {"filled_shells": {"Nd 5d": {"electrons_per_atom": 1.1, "centre_eV": -2.99, "lower_mark_eV": -6.1, "upper_mark_eV": -1.0}, "Ni 3d": {"electrons_per_atom": 8.2, "centre_eV": -2.46, "lower_mark_eV": -4.9, "upper_mark_eV": -0.7}, "B 2p": {"electrons_per_atom": 1.1, "centre_eV": -5.33, "lower_mark_eV": -7.6, "upper_mark_eV": -2.4}, "O 2p": {"electrons_per_atom": 4.9, "centre_eV": -3.17, "lower_mark_eV": -7.2, "upper_mark_eV": -0.6}}, "shares_within_0.3_eV_of_the_valence_band_top_percent": {"O 2p": 85, "Ni 3d": 12, "B 2p": 1, "Nd 5d": 1, "the rest": 2}, "shares_within_0.3_eV_of_the_conduction_band_bottom_percent": {"Ni 3d": 88, "O 2p": 7, "B 2p": 1, "the rest": 3}, "shares_of_the_highest_filled_state_percent": {"O 2p": 81, "Ni 3d": 15, "Nd 5d": 1, "B 2p": 1, "the rest": 2}, "shares_of_the_lowest_empty_state_percent": {"Ni 3d": 88, "O 2p": 6, "B 2p": 1, "Nd 5d": 1, "the rest": 3}, "other_spins_edge_below_the_valence_band_top_eV": 0.15, "other_spins_edge_above_the_conduction_band_bottom_eV": 2.41, "top_and_bottom_have_opposite_spins": true}, "ground_state": {"method": "r²SCAN+U", "program": "our DFT code", "energy_above_hull_meV_per_atom": 0, "magnetic_order_without_4f_moments": "ferromagnetic", "kind_of_order_is_decided_in_this_method": false}, "notes_on_the_results": {"notes": ["The remaining notes are on the crystal's structure and ground state.", "The magnetic order is undecided, since the lowest states are too close to rank with confidence."]}, "run_times": {"this_property": ["Our DFT code, r²SCAN+U single point with density of states (68 atoms, 36 k-points, 336-point k-mesh for the density of states, spin-polarised): 7.4 min on 16 vCPUs (AMD EPYC)."]}}